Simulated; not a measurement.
{"formula": "Hf2CoAs", "space_group": "P2_1/m", "property": "Bader charges", "method": {"name": "r²SCAN, with Bader's analysis of the density", "program": "our DFT code", "known_error": "In our tests on over 100 crystals, our DFT code's and VASP's mean charges of an element differed by 0.01 e in the median, and by about 0.3 e at most, in perchlorates, where our DFT code's match a calculation with all the electrons."}, "notes": ["A Bader charge is not an oxidation state: in a salt it's usually smaller, and in an alloy it also counts how the atoms share the space.", "Our own script averages the atoms' charges, and gives any maximum of the density on a bond between two like atoms of a non-metal or metalloid to those atoms.", "Electrons between the atoms, as in an electride, count as an atom's unless the density has a maximum there.", "The values leave out spin–orbit coupling.", "The remaining notes are on the crystal's structure and ground state.", "r²SCAN puts the magnetic metals Cr, Fe and Co too low in energy beside many of their compounds, so one that has been made can seem unstable, most of all where that element is among its competing phases."], "caution": "The crystal's structure or ground state is in some doubt; see the notes after the results.", "values": {"mean_charges_e": {"Hf": 1.52, "Co": -1.51, "As": -1.53}, "mean_basin_volumes_Å3": {"Hf": 14.4, "Co": 17.9, "As": 21.7}}, "structure": {"cell": {"a": 5.272, "b": 3.653, "c": 7.504, "beta": 108.63}, "sites": [["Hf", "2e", 0.1895, 0.25, 0.4128], ["Hf", "2e", 0.7379, 0.25, 0.9412], ["Co", "2e", 0.1269, 0.25, 0.7897], ["As", "2e", 0.6258, 0.25, 0.291]], "relaxed_in": "r²SCAN", "starting_structure": "a calculated one, made by putting other elements into a structure from the Materials Project or the Crystallography Open Database and relaxing it with the learned potential PET-OMat"}, "ground_state": {"method": "r²SCAN", "program": "our DFT code", "energy_above_hull_meV_per_atom": 23, "magnetic_order": "antiferromagnetic"}, "notes_on_the_results": {"notes": ["The remaining notes are on the crystal's structure and ground state.", "DFT often gives a metal weak moments that the real one lacks, so this one's may not be real."]}, "run_times": {"this_property": ["Our DFT code, r²SCAN single point with Bader charges (16 atoms, 384 k-points, spin-polarised): 5.1 min on 16 vCPUs (AMD EPYC)."]}}